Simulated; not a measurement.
{"formula": "Zr2NiAl5", "space_group": "Pbam", "property": "electric field gradients and quadrupole couplings", "method": {"name": "r²SCAN", "program": "our DFT code", "known_error": "In our tests on 74 crystals, 83 quadrupole couplings of various elements lay typically 10% from the measured ones, and within 25% four times in five, though small ones can be far off."}, "notes": ["The gradients are for atoms at rest. Vzz is the tensor's principal value of largest size. A coupling is the size of eQVzz/h, for the isotope's tabulated quadrupole moment Q (Stone, IAEA, INDC(NDS)-0833, 2021). A site's number counts its element's sites in the structure's order.", "The gradient at Ni is less sure than the known error says. In our repeats of gradients over 0.3 × 10²¹ V/m² that passed our other checks, our DFT code's and VASP's sizes differed by over a quarter at 17 of 48 sites of Ni and 12 of 44 of Ir, against 4% of all others."], "caution": "Some of these results are doubtful; see the notes after them.", "values": {"sites": {"Zr": {"Vzz_1e21_V_per_m2": 1.29, "asymmetry": 0.03, "isotope": "91Zr", "quadrupole_coupling_size_MHz": 5.49, "highest_NQR_line_MHz": 1.65}, "Ni": {"Vzz_1e21_V_per_m2": 3.09, "asymmetry": 0.08, "isotope": "61Ni", "quadrupole_coupling_size_MHz": 12.1, "highest_NQR_line_MHz": 6.06}, "Al1": {"Vzz_1e21_V_per_m2": 2.41, "asymmetry": 0.03, "Vzz_axis": "at 87° to its shortest bond (to Zr)", "isotope": "27Al", "quadrupole_coupling_size_MHz": 8.53, "highest_NQR_line_MHz": 2.56}, "Al2": {"Vzz_1e21_V_per_m2": 1.95, "asymmetry": 0.15, "Vzz_axis": "along c", "isotope": "27Al", "quadrupole_coupling_size_MHz": 6.9, "highest_NQR_line_MHz": 2.06}, "Al3": {"Vzz_1e21_V_per_m2": 2.62, "asymmetry": 0.18, "Vzz_axis": "at 45° to its shortest bond (to Ni)", "isotope": "27Al", "quadrupole_coupling_size_MHz": 9.28, "highest_NQR_line_MHz": 2.77}}}, "structure": {"cell": {"a": 5.697, "b": 11.366, "c": 4.036}, "sites": [["Zr", "4g", 0.2291, 0.3685, 0], ["Ni", "2b", 0, 0, 0.5], ["Al", "2d", 0, 0.5, 0.5], ["Al", "4g", 0.2217, 0.1134, 0], ["Al", "4h", 0.0068, 0.7621, 0.5]], "relaxed_in": "r²SCAN", "starting_structure": "a calculated one from the Alexandria database"}, "ground_state": {"method": "r²SCAN", "program": "our DFT code", "energy_above_hull_meV_per_atom": 75, "magnetic_order": "none"}, "notes_on_the_results": {"notes": ["By Löwdin's projections, Al1's p orbital along the axis of Vzz holds 0.66 electrons, and the two across it 0.79 each on average; Al2's p orbital along the axis of Vzz holds 0.68 electrons, and the two across it 0.79 each on average; Al3's p orbital along the axis of Vzz holds 0.65 electrons, and the two across it 0.79 each on average. These counts move charge from anions to cations, so they compare only between sites with like neighbours, and to about 0.03 electron. In our tests an imbalance of under 0.2 electron followed the gradient poorly.", "At Zr and Ni, a coarser mesh of k-points may change the gradient by up to a quarter, or by 0.04 × 10²¹ V/m² where it is small."]}, "run_times": {"this_property": ["Our DFT code, r²SCAN single point with electric field gradients, 2 runs (16 atoms): 11 s (324 k-points) and 15 s (704 k-points) on 16 vCPUs (AMD EPYC).", "Our DFT code, r²SCAN single point (16 atoms, 324 k-points): 11 s on 16 vCPUs (AMD EPYC).", "Together these used 9.9 vCPU-minutes."]}}